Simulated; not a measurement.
{"formula": "SiC", "space_group": "P6_3mc", "property": "phonon-limited carrier mobility", "of": {"carriers": "holes"}, "method": {"name": "Iterated Boltzmann equation with all phonons and electron–phonon matrix elements in PBEsol at the structure given, dipoles and quadrupoles included, on bands that our own script fitted to HSE06's, with spin–orbit coupling in the bands but not in the permittivities", "program": "ABINIT 10.8.3, and our DFT code for HSE06's bands", "known_error": "It leaves out defects, dopants and two-phonon scattering, and in our tests on ten mobilities it gave 0.7 to 3.2 times the measured value, and typically 1.7 times."}, "notes": ["The conductivity mass is the harmonic mean over three axes.", "Values without an axis are means over directions.", "The acoustic phonons' share is that of the resistivity's mean over directions, on the coarser mesh of wavevectors.", "The remaining notes are on the crystal's structure and ground state.", "The gap in r²SCAN is typically 20 to 30% too narrow, by our tests."], "caution": "The crystal's structure or ground state is in some doubt; see the notes after the results.", "values": {"drift_mobility_300K_cm2_per_V_s": 130, "drift_mobility_by_axis_300K_cm2_per_V_s": {"a": 140, "c": 110}, "weighted_mobility_300K_cm2_per_V_s": 370, "diffusion_coefficient_300K_cm2_per_s": 3.4, "momentum_relaxation_time_300K_fs": 92, "acoustic_branches_share_of_resistance_to_nearest_5_percent": 30, "conductivity_mass_300K_in_electron_masses": 1.3, "conductivity_mass_by_axis_300K_in_electron_masses": {"a": 1.2, "c": 1.5}, "density_of_states_mass_of_all_valleys_300K_in_electron_masses": 2.0, "effective_density_of_states_300K_1e19_per_cm3": 7.2, "modelled_seebeck_coefficient_at_1e18_per_cm3_300K_microvolt_per_K": 550, "modelled_highest_power_factor_300K_microwatt_per_cm_K2": 48, "electronic_permittivity": 6.4, "static_permittivity": 9.8, "highest_phonon_energy_meV": 121}, "structure": {"cell": {"a": 3.079, "c": 15.106}, "sites": [["Si", "2a", 0, 0, 0], ["Si", "2b", "1/3", "2/3", 0.1668], ["Si", "2b", "1/3", "2/3", 0.8333], ["C", "2a", 0, 0, 0.3746], ["C", "2b", "1/3", "2/3", 0.0418], ["C", "2b", "1/3", "2/3", 0.7083]], "relaxed_in": "r²SCAN", "starting_structure": "a measured one from the Crystallography Open Database"}, "measured": ["The measured static permittivity is 10.03, along c, from refractive index data (quoted by Burin et al., arXiv:2410.06798, 2024).", "The measured static permittivity is 9.66, in the basal plane, from refractive index data (quoted by Burin et al., arXiv:2410.06798, 2024).", "The measured electronic permittivity is 6.7, along c, from refractive index data (quoted by Burin et al., arXiv:2410.06798, 2024).", "The measured electronic permittivity is 6.52, in the basal plane, from refractive index data (quoted by Burin et al., arXiv:2410.06798, 2024).", "A static permittivity can change greatly with temperature where a phonon is soft."], "ground_state": {"method": "r²SCAN", "program": "our DFT code", "energy_above_hull_meV_per_atom": 0, "magnetic_order": "none"}, "notes_on_the_results": {"notes": ["The holes lie in one valley at Γ. The band nearest the gap holds 80% of the holes, and the next bands hold the rest.", "The permittivities are PBEsol's, with its gap widened by 1.01 eV, as much as HSE06 widens it between PBEsol's edges. 1/ε∞ − 1/ε₀, together with the polar phonons' energy, sets how strongly those of long wavelength scatter. At shorter wavelengths the scattering keeps more of PBEsol's own screening.", "The Seebeck coefficient and the power factor are from a model with these carriers alone, in which the conductivity is a power of the energy, fitted to the Boltzmann equation's solution. The power factor is the highest within the doping that the model covers, at about 10²⁰ per cm³. The model leaves out scattering by dopants, screening by their carriers, and phonon drag. In our tests on 19 samples of seven crystals, within the doping that it covers, it gave 0.3 to 1.4 times the measured Seebeck coefficients, and typically 0.8 times. It gave 1.2 to 6 times four measured power factors.", "With PBEsol's own bands (conductivity mass 1.3 mₑ) and electronic permittivity (7.2), the mobility would be about the same. With a third as many wavevectors for the carriers, the mobility changes by under 2%. That is for the mean. The coarser mesh gives 140 in the basal plane and 110 along c.", "The remaining notes are on the crystal's structure and ground state.", "One structure of this formula that might lie lower, SiC (a second form in space group R3m, with 98 atoms in its primitive cell), went uncalculated, so the energy above the hull may be too low."]}, "run_times": {"this_property": ["ABINIT, PBEsol search for band valleys with its ground state (12 atoms, bands with spin–orbit coupling): 7.8 min on 32 vCPUs (AMD EPYC).", "ABINIT, PBEsol DFPT electron–phonon coupling with its ground state and iterative Boltzmann mobilities (12 atoms, 50-point q-mesh, k-meshes up to 58×58×6 near the band edge, bands with spin–orbit coupling): 3.2 h on 60 vCPUs (Intel Xeon)."]}}